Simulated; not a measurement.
{"formula": "PdAg3Zn6", "space_group": "P2_1/m", "property": "Bader charges", "method": {"name": "r²SCAN, with Bader's analysis of the density", "program": "our DFT code", "known_error": "In our tests on over 100 crystals, our DFT code's and VASP's mean charges of an element differed by 0.01 e in the median, and by about 0.3 e at most, in perchlorates, where our DFT code's match a calculation with all the electrons."}, "notes": ["Sites are numbered by element in the order of the structure's list, and are given only where an element's atoms differ by 0.05 e or more.", "A Bader charge is not an oxidation state: in a salt it's usually smaller, and in an alloy it also counts how the atoms share the space.", "Our own script averages the atoms' charges, and gives any maximum of the density on a bond between two like atoms of a non-metal or metalloid to those atoms.", "Electrons between the atoms, as in an electride, count as an atom's unless the density has a maximum there."], "caution": "The crystal's structure or ground state is in some doubt; see the notes after the results.", "values": {"mean_charges_e": {"Pd": -0.63, "Ag": -0.27, "Zn": 0.24}, "charges_of_unlike_sites_e": {"Ag1": -0.33, "Ag2": -0.24, "Ag3": -0.24, "Zn1": 0.32, "Zn2": 0.24, "Zn3": 0.22, "Zn4": 0.32, "Zn5": 0.15, "Zn6": 0.18}, "mean_basin_volumes_Å3": {"Pd": 17.7, "Ag": 17.5, "Zn": 13.2}}, "structure": {"cell": {"a": 8.406, "b": 4.013, "c": 8.896, "beta": 94.57}, "sites": [["Pd", "2e", 0.0592, 0.25, 0.3859], ["Ag", "2e", 0.2503, 0.25, 1.0005], ["Ag", "2e", 0.4415, 0.25, 0.594], ["Ag", "2e", 0.6543, 0.25, 0.2046], ["Zn", "2e", 0.134, 0.25, 0.6879], ["Zn", "2e", 0.3493, 0.25, 0.2976], ["Zn", "2e", 0.5507, 0.25, 0.8965], ["Zn", "2e", 0.7702, 0.25, 0.5039], ["Zn", "2e", 0.8508, 0.25, 0.8017], ["Zn", "2e", 0.9531, 0.25, 0.0992]], "relaxed_in": "r²SCAN", "starting_structure": "a calculated one from the Alexandria database"}, "ground_state": {"method": "r²SCAN", "program": "our DFT code", "energy_above_hull_meV_per_atom": 37, "magnetic_order": "none"}, "notes_on_the_results": {"notes": ["The remaining notes are on the crystal's structure and ground state.", "Started from a learned potential's guess instead, DFT relaxes the crystal into another form, with space group P2_1/m and 14.91 Å³ per atom, which is 5 meV per atom lower, and which the energy above the hull doesn't count."]}, "run_times": {"this_property": ["Our DFT code, r²SCAN single point with Bader charges (20 atoms, 288 k-points): 54 s on 16 vCPUs (Intel Xeon)."]}}